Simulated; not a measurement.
{"formula": "FeNi2InN", "space_group": "P4/mmm", "property": "relaxed structure and formation energy", "method": {"name": "r²SCAN", "program": "dft", "known_error": "On magnetic metals in our tests, it missed measured formation enthalpies by 0.08 eV per atom and volumes by 2% on average. Its competing phases and elements may have used any of our builds. Put on one zero, their energies agreed within 0.13 meV per atom in nine of ten, but about one magnetic run in fifty ended in another state."}, "notes": ["A learned potential took the relaxation's first steps, and DFT finished it. No distortion of lower symmetry was looked for, except any that an order of spins or orbitals brings, so the crystal may be unstable against one.", "The hull is built from a list of measured and predicted phases of these elements, in the same method. Most of those were relaxed by a learned potential and then loosely by DFT, which in a few left the potential's cell as it was.", "In our tests the cohesive energies of 22 transition metals missed by 0.4 eV per atom on average, and a compound carries its elements' errors in proportion.", "The states at the Fermi level are averaged over about 0.1 eV.", "Our list of phases has no other structure of this formula, so none was compared.", "r²SCAN can give a metal moments that are too large, or that the real one lacks, and can choose the wrong order."], "values": {"formation_energy_eV_per_atom": -0.119, "energy_above_hull_meV_per_atom": 49, "cohesive_energy_eV_per_atom": 4.35, "band_gap_eV": 0.0, "states_at_fermi_level_per_eV_per_atom": 0.2, "unenhanced_sommerfeld_coefficient_mJ_per_K2_per_mol_of_atoms": 0.48, "density_g_per_cm3": 8.7, "volume_Å3_per_atom": 11.54, "magnetic_order": "ferromagnetic", "kind_of_order_is_decided_in_this_method": true, "net_moment_μB_per_formula_unit": 2.26, "dimensions_of_bonding": 3, "is_polar": false, "nearest_neighbours_Å": {"Fe–N": 1.92, "Ni–N": 1.94, "Ni–In": 2.73}, "neighbours": {"Fe": "2 N at 1.92 Å (180° apart), 8 Ni at 2.73 Å and 4 In at 2.74 Å", "Ni": "2 N at 1.94 Å (180° apart), 4 Fe at 2.73 Å, 4 In at 2.73 Å and 4 Ni at 2.74 Å", "In": "8 Ni at 2.73 Å and 4 Fe at 2.74 Å [cuboctahedron]", "N": "2 Fe at 1.92 Å and 4 Ni at 1.94 Å [NFe₂Ni₄ octahedron]"}, "shortest_distances_of_other_pairs_Å": {"Fe–Fe": 3.84, "In–In": 3.84}, "lowest_mixture_of_other_formulas": [{"formula": "FeN", "space_group": "F-43m", "share_of_atoms": 0.32, "formation_energy_eV_per_atom": -0.15, "structure_is_from": "the Materials Project"}, {"formula": "NiIn", "space_group": "P6/mmm", "share_of_atoms": 0.32, "formation_energy_eV_per_atom": -0.222, "structure_is_from": "the Materials Project"}, {"formula": "Ni3InN", "space_group": "Pm-3m", "share_of_atoms": 0.2, "formation_energy_eV_per_atom": -0.138, "structure_is_from": "the Materials Project"}, {"formula": "FeNi3", "space_group": "Pm-3m", "share_of_atoms": 0.16, "formation_energy_eV_per_atom": -0.13, "structure_is_from": "the Materials Project"}], "energy_above_that_mixture_meV_per_atom": 49}, "structure": {"cell": {"a": 3.877, "c": 3.838}, "sites": [["Fe", "1a", 0, 0, 0], ["Ni", "2e", 0, 0.5, 0.5], ["In", "1c", 0.5, 0.5, 0], ["N", "1b", 0, 0, 0.5]], "relaxed_in": "r²SCAN", "before_relaxation": {"source": "a calculated one from the Alexandria database", "space_group": "P4/mmm", "cell": {"a": 3.906, "c": 3.836}, "sites": [["Fe", "1a", 0, 0, 0], ["Ni", "2e", 0, 0.5, 0.5], ["In", "1c", 0.5, 0.5, 0], ["N", "1b", 0, 0, 0.5]]}}, "notes_on_the_results": {"notes": ["The formation energy is relative to ferromagnetic bcc Fe, ferromagnetic fcc Ni, tetragonal In and N₂ molecules.", "Its electrons could fill whole bands, but these overlap the next by at least 1.04 eV."]}, "run_times": {"relaxation_and_ground_state": ["The learned potential PET-OMat, first guess at the structure, which DFT may not use (5 atoms): 8 s on 4 vCPUs (Intel Xeon).", "r²SCAN single point, 18 runs: from 6 s (5 atoms, 686 k-points, light settings) to 21 s (10 atoms, 360 k-points, spin-polarised, light settings) on 4 vCPUs (AMD EPYC), summing to 3.8 min.", "r²SCAN single point, 2 runs (20 atoms, spin-polarised): 14 s (196 k-points, light settings) and 25 s (392 k-points) on 16 vCPUs (AMD EPYC).", "r²SCAN relaxation (5 atoms, 640 k-points, spin-polarised, 5 steps): 17 s on 4 vCPUs (AMD EPYC).", "r²SCAN relaxation, 2 runs (spin-polarised): 15 s (10 atoms, 320 k-points, 5 steps) and 22 s (20 atoms, 196 k-points, 4 steps) on 16 vCPUs (AMD EPYC).", "r²SCAN single point, 3 runs (10 atoms, spin-polarised): from 16 s (7×7×7 k-mesh, light settings) to 41 s (9×9×9 k-mesh) on 4 vCPUs (AMD EPYC), summing to 87 s.", "r²SCAN relaxation (10 atoms, 7×7×7 k-mesh, spin-polarised, 6 steps): 32 s on 16 vCPUs (AMD EPYC).", "r²SCAN single point with band energies (5 atoms, 1,568 k-points, bands at 333 k-points, spin-polarised): 9 s on 16 vCPUs (AMD EPYC).", "Together these used 54 vCPU-minutes."]}}